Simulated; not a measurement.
{"formula": "Ag2BiSbSe4", "space_group": "I-4m2", "property": "orbital make-up of the electronic states", "method": {"name": "r²SCAN, with Löwdin's projections of the states", "program": "our DFT code", "known_error": "In our tests on 61 crystals, our DFT code and VASP agreed within 0.05 eV on a centre and 1 point on a share nine times in ten, but another choice of orbitals often changes a share by 10 to 60% of itself, and typically moves a centre by 0.1 eV, or by 0.3 for an early metal's d and 0.7 for a metal's p."}, "notes": ["Our DFT code projects the states on free atoms' orbitals, made orthogonal by Löwdin's method, and our own script averages over energy, so counts and shares are approximate.", "A shell's centre is the mean energy of the middle 80% of its filled states, over all its element's atoms, and its marks are the means around their 10% and 90% points. Its count includes its share of the bonds, so a formally empty shell has one too.", "Energies are from the Fermi level, and states are counted down to −12 eV, or −17 for Bi 6s, Bi 6p, Sb 5s, Sb 5p and Se 4p. A shell may have gaps between its marks, so its centre is a mean and needn't be a level. Weight in a distant band can pull a mark far out, and the centre too.", "Densities of states are of both spins, and are converged to about 5%, except beside narrow peaks and in dips. Those at the Fermi level are averaged over about 0.1 eV, so beside a steep edge they take in its tail.", "The rest of the states lies in shells that aren't named, such as most elements' outer s, or in no orbital, as between the atoms. Most metals' empty p shells aren't projected on, so their neighbours' counts and shares take in part of that weight.", "These states are calculated without spin–orbit coupling, which would split Bi 6p, Sb 5p and Se 4p.", "The remaining notes are on the crystal's structure and ground state.", "r²SCAN puts Cu's and Ag's filled d levels too high, so such a compound's gap is typically 0.6 to 1.1 eV too narrow, and can close."], "values": {"filled_shells": {"Ag 4d": {"electrons_per_atom": 9.9, "centre_eV": -3.66, "lower_mark_eV": -4.6, "upper_mark_eV": -2.3}, "Bi 6s": {"electrons_per_atom": 1.9, "centre_eV": -11.11, "lower_mark_eV": -14.5, "upper_mark_eV": -4.6}, "Bi 6p": {"electrons_per_atom": 2.3, "centre_eV": null, "lower_mark_eV": null, "upper_mark_eV": -1.7}, "Sb 5s": {"electrons_per_atom": 1.9, "centre_eV": -9.02, "lower_mark_eV": -13.0, "upper_mark_eV": -2.3}, "Sb 5p": {"electrons_per_atom": 2.5, "centre_eV": null, "lower_mark_eV": null, "upper_mark_eV": -1.3}, "Se 4p": {"electrons_per_atom": 4.6, "centre_eV": -3.21, "lower_mark_eV": -5.8, "upper_mark_eV": -1.0}}, "states_at_the_fermi_level_per_eV_per_atom": 0.079, "mean_states_per_eV_per_atom_in_ranges_from_the_fermi_level": {"−1.5 to 0 eV": 0.45, "−0.3 to 0 eV": 0.14, "0 to 0.3 eV": 0.12, "0 to 1.5 eV": 0.24}, "shares_at_the_fermi_level_percent": {"Se 4p": 45, "Bi 6p": 18, "Sb 5p": 14, "Ag 4d": 12, "Sb 5s": 3, "Bi 6s": 1, "the rest": 6}, "states_at_the_fermi_level_per_eV_per_atom_of_its_element": {"Ag 4d": 0.039, "Bi 6s": 0.008, "Bi 6p": 0.11, "Sb 5s": 0.022, "Sb 5p": 0.086, "Se 4p": 0.072}}, "structure": {"cell": {"a": 5.76, "c": 11.784}, "sites": [["Ag", "2a", 0, 0, 0], ["Ag", "2c", 0, 0.5, 0.25], ["Bi", "2b", 0, 0, 0.5], ["Sb", "2d", 0, 0.5, 0.75], ["Se", "4e", 0, 0, 0.2494], ["Se", "4f", 0, 0.5, 0.5065]], "relaxed_in": "r²SCAN", "starting_structure": "a calculated one from the Materials Project"}, "ground_state": {"method": "r²SCAN", "program": "our DFT code", "energy_above_hull_meV_per_atom": 49, "magnetic_order": "none"}, "notes_on_the_results": {"notes": ["Part of Bi 6p lies far down, among the s bands, which pull its lower mark down to −12.2 eV, and can pull its centre too, which comes out at −4.81 eV, so neither is given as a value.", "Part of Sb 5p lies far down, among the s bands, which pull its lower mark down to −11.3 eV, and can pull its centre too, which comes out at −4.50 eV, so neither is given as a value.", "Within 1.5 eV of the Fermi level the density of states, per eV and atom and averaged over about 0.1 eV, is highest (0.61) at −1.35 eV. Within 1.5 eV of the Fermi level it is lowest (0.050) at +0.05 eV.", "The remaining notes are on the crystal's structure and ground state.", "Spin–orbit coupling takes the ground state's density of states at the Fermi level from 0.08 to 0.13 per eV per atom."]}, "run_times": {"this_property": ["Our DFT code, r²SCAN single point with density of states (8 atoms, 6×6×6 k-mesh, 13×13×13 k-mesh for the density of states): 26 s on 16 vCPUs (AMD EPYC)."]}}